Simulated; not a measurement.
{"property": "hyperfine couplings of a paramagnetic defect, as ESR and ENDOR would see them", "host": "β-Si₃N₄", "formula": "Si3N4", "defect": "Au on a site of Si", "symbol": "Au_Si", "charge": 0, "spin_S": "1/2", "method": "Every coupling is calculated by DFT, and not measured, in the plane-wave PAW program VASP 6.6.1 (a patched build), with the tensors as in Szász, Hornos, Marsman and Gali (Phys. Rev. B 88, 075202). Each is under its method's name: the screened hybrid HSE06; DD-PBE0, an unscreened hybrid with a share of 1/ε∞ = 0.248 of exact exchange (with ε∞ from r²SCAN in our DFT code); the meta-GGA r²SCAN; or the GGA PBEsol. With less exact exchange a trapped carrier tends to spread further. The cell has 168 sites, on r²SCAN's lattice from our DFT code, with the Γ point alone, a cutoff of 400 eV and the PAW files Au, N and Si_GW. The starting structure and the spin came from an earlier search over sites, shapes and spins, in r²SCAN and HSE06 in our DFT code. HSE06 relaxed it at that spin, aiming at forces under 0.05 eV/Å. Each method was then made self-consistent at that one structure and spin, from HSE06's orbitals. The contact term includes VASP's perturbative term for the core's polarisation at Au and N, which VASP finds with a GGA's potential in every method. It leaves out the frozen core's polarisation at Si. No quadrupole coupling is given for Au, as the field gradient there depends too much on the PAW file or on spin–orbit coupling. The calculation is scalar-relativistic, with no spin–orbit coupling, and so has no g shift and no orbital term. It has no vibrations either. Nuclear spins, moments and abundances are from EasySpin's table, after Stone (IAEA INDC(NDS)-0658 and 0650).", "lab_check": "For transition-metal guests' own nuclei, the method missed its check against 28 measured couplings: HSE06's median error in a coupling's size was 39%, with 8 within 30%. DD-PBE0's was 39%, r²SCAN's 51% and PBEsol's 48%. Even the 16 d³ and d⁵ ions of V to Fe, which have little orbital moment, were all too small in size in HSE06, by 30 to 57%. The 5 d⁷ and d⁸ ions of Co, Ni and Cu, whose orbital term is left out, were all too large, by 15 to 216%. For nuclei other than transition-metal guests' own, the method passed its check against 73 measured couplings of 45 centres: HSE06's median error in a coupling's size was 7%, with 65 within 30%. DD-PBE0's was 7%, r²SCAN's 10% and PBEsol's 19%. HSE06's median error in 16 measured quadrupole couplings' sizes was 8%, and 58 of 71 centres had the point group of their source's model. Signs weren't checked, and many of the measured values were read from abstracts or from others' tables. Another 8 measured centres have no finished calculation.", "known_error": "In tests in HSE06 on a few centres, the largest coupling of the atom with the most spin changed by up to 7% in a cell twice as large (5 centres, in SiC, AlN, Si₃N₄ and HfO₂), by up to 3% with a higher cutoff and finer grids (9 centres), and by under 1% when relaxed further (10). In the first two of those tests, weaker couplings changed by up to 11% and 6%. All of those were at the Γ point. For five more centres in smaller cells of InGaZnO₄, In₂O₃ and ZnO, three of them at a mean-value point, the higher cutoff and finer grids changed none by over 4%. In narrower gaps the spin reaches further, and the errors are larger: for Se⁺ in Si, in PBEsol, 512 sites on a mesh changed the nearest Si's coupling by about 20%, and a weaker one by over a factor of two. Each PAW file was tested on a few small radicals or free ions, against all-electron X2C in PySCF in the same functional, with the coupling's operator by our own code. Each isotope below has VASP's error in a for the worst test with s-like spin, and for the worst with pure p or d spin, whose a comes from polarisation alone, where there was such a test. Those errors are percentages of the all-electron HSE06 value, and a positive one lies on the side away from zero. With p or d spin, much of r²SCAN's and PBEsol's difference from HSE06 in a is this error in the core's treatment, so b and the atoms' spins compare the functionals more fairly. The field gradients weren't tested in that way. Quadrupole couplings of B, Zn, Ga, Ge and In may be somewhat off. Searching 47 defects again, with three times the random moves, found a state that was over 0.1 eV lower at 5 of their 154 stable charges (3%), all in oxides.", "definitions": "Couplings are for H = S·A·I, with the state's whole spin S, and include the sign of the isotope's magnetic moment. The isotropic part a is the contact term. The axial part b is half of the dipolar principal value of largest size, so an axial tensor has a + 2b along its axis and a − b across it. At g = 2, 28.0 MHz splits a line by 1 mT. Vzz is the electric field gradient's principal value of largest size, and η is |Vxx − Vyy|/|Vzz|. In the methods other than HSE06, b and Vzz are from the principal values whose axes lie nearest to HSE06's. An atom's spin is the net spin, in electrons, of all the space that is nearer to it than to any other atom, so a vacancy's is shared among its neighbours. The parts by angular momentum are those within its PAW sphere, which misses much of a diffuse orbital and can take in some of a neighbour's. Places are in Å from the defect's middle. They and the axes are in the Cartesian frame of the primitive cell below. A small v is a vacancy.", "notes": ["Another state, with S = 3/2, was relaxed too, and in HSE06 lies 0.07 eV above this one, which is too close to tell which is the ground state.", "Spin lies in the d shell of Au. Except in high-spin d⁵ and octahedral d³, the missing orbital term can change its couplings by up to a factor of three, or even their sign."], "structure_in_HSE06": {"in_words": "One Au lies 0.39 Å from a 4-fold site of Si, with 4 N at 1.95 to 2.14 Å.", "atoms_as_element_x_y_z_spin": ["Au 0.00 0.00 0.00 0.28", "N -1.85 -0.45 -0.44 0.07", "N 1.29 0.05 1.51 0.02", "N -0.19 2.04 -0.15 0.11", "N 1.10 -0.16 -1.83 0.36"]}, "spin_on_all_atoms_by_element": {"HSE06": {"Au": 0.28, "N": 0.69, "Si": 0.04}, "DD-PBE0": {"Au": 0.28, "N": 0.68, "Si": 0.04}, "r²SCAN": {"Au": 0.28, "N": 0.68, "Si": 0.03}, "PBEsol": {"Au": 0.26, "N": 0.69, "Si": 0.05}}, "isotopes": {"¹⁹⁷Au": {"I": "3/2", "γ/2π_MHz/T": 0.741, "Q_barn": 0.547, "natural_abundance_percent": 100.0, "tests_on_radicals": {"with pure d spin": {"all_electron_a_in_HSE06_MHz": -179, "VASP's_error_percent": {"HSE06": -9, "PBEsol": 14}}, "with s-like spin": {"all_electron_a_in_HSE06_MHz": 2786, "VASP's_error_percent": {"HSE06": 5, "r²SCAN": 8, "PBEsol": 12}}, "VASP's_error_in_b_in_HSE06_percent": 25}}, "¹⁴N": {"I": "1", "γ/2π_MHz/T": 3.078, "Q_barn": 0.02044, "natural_abundance_percent": 99.632, "tests_on_radicals": {"with s-like spin": {"all_electron_a_in_HSE06_MHz": 127, "VASP's_error_percent": {"HSE06": 2, "r²SCAN": 13, "PBEsol": 5}}, "with pure p spin": {"all_electron_a_in_HSE06_MHz": 26.2, "VASP's_error_percent": {"HSE06": 6, "r²SCAN": 67, "PBEsol": 22}}, "VASP's_error_in_b_in_HSE06_percent": 3}}, "²⁹Si": {"I": "1/2", "γ/2π_MHz/T": -8.465, "natural_abundance_percent": 4.6832, "tests_on_radicals": {"with s-like spin": {"all_electron_a_in_HSE06_MHz": -416, "VASP's_error_percent": {"HSE06": 1, "r²SCAN": -5, "PBEsol": 2}}, "with pure p spin": {"all_electron_a_in_HSE06_MHz": -145, "VASP's_error_percent": {"HSE06": 3, "r²SCAN": -15, "PBEsol": 8}}, "VASP's_error_in_b_in_HSE06_percent": -1}}}, "about_the_shells": "No symmetry was imposed on the runs. The approximate point group has those of the crystal's operations that keep the nearby atoms within 0.07 Å (0.2 Å in a flexible network, if its bonds match), and the main spins and their couplings within 15%, in HSE06 or on a mesh if one was run. Spins and tensors are averaged over it, since the supercell and its k-point often have less symmetry than the defect. Where they split like nuclei by more than that, the group found is too low. A shell is the nuclei of one element that lie about as far from the defect's middle and whose principal values match within about 5% of the largest, by symmetry or by chance. Its values are their mean, and its place, neighbours and axis are those of one of them. Only the defect's own atoms, those with the most spin and the most strongly coupled are given, and none that lies nearly as close to the defect's image in the next cell. The values are for one frozen structure, whose spin can be gathered on fewer atoms than ESR finds. A real centre that hops or tunnels between like distortions shows their average, and one on another of the host's sites may differ.", "approximate_point_group": "C1", "shells": [{"nucleus": "¹⁹⁷Au", "count": 1, "role": "the defect's own", "place_Å": "0.00 0.00 0.00", "from_the_nearest_atom_with_the_most_spin_Å": 2.14, "neighbours": "4 N at 1.95 to 2.14 Å", "spin_on_each_atom": {"HSE06": 0.28, "DD-PBE0": 0.281, "r²SCAN": 0.283, "PBEsol": 0.263}, "spin_in_its_sphere_in_HSE06": {"s": -0.012, "p": 0.031, "d": 0.247}, "isotropic_a_MHz": {"HSE06": -124, "DD-PBE0": -125, "r²SCAN": -99.1, "PBEsol": -57.8}, "core's_part_of_a_in_HSE06_MHz": -44.4, "axial_b_MHz": {"HSE06": 17.9, "DD-PBE0": 17.9, "r²SCAN": 16.2, "PBEsol": 14.7}, "principal_values_in_HSE06_MHz": [-151, -132, -88.3], "axis_of_b_in_HSE06": "-0.52 0.23 0.82"}, {"nucleus": "¹⁴N", "count": 1, "role": "the one with the most spin in HSE06", "place_Å": "1.10 -0.16 -1.83", "neighbours": "2 Si at 1.69 Å and 1 Au at 2.14 Å", "spin_on_each_atom": {"HSE06": 0.364, "DD-PBE0": 0.365, "r²SCAN": 0.325, "PBEsol": 0.272}, "spin_in_its_sphere_in_HSE06": {"s": 0.02, "p": 0.253}, "isotropic_a_MHz": {"HSE06": 44.3, "DD-PBE0": 44.3, "r²SCAN": 47.9, "PBEsol": 30.0}, "core's_part_of_a_in_HSE06_MHz": -18.1, "axial_b_MHz": {"HSE06": 18.5, "DD-PBE0": 18.6, "r²SCAN": 16.8, "PBEsol": 13.5}, "principal_values_in_HSE06_MHz": [81.3, 26.1, 25.4], "axis_of_b_in_HSE06": "-0.46 0.18 0.87", "quadrupole_coupling_eQVzz/h_MHz": {"HSE06": 3.78, "DD-PBE0": 3.78, "r²SCAN": 3.37, "PBEsol": 2.94}, "η_in_HSE06": 0.86}, {"nucleus": "¹⁴N", "count": 1, "place_Å": "-0.19 2.04 -0.15", "from_the_nearest_atom_with_the_most_spin_Å": 3.05, "neighbours": "2 Si at 1.73 to 1.74 Å and 1 Au at 2.05 Å", "spin_on_each_atom": {"HSE06": 0.106, "DD-PBE0": 0.106, "r²SCAN": 0.101, "PBEsol": 0.09}, "spin_in_its_sphere_in_HSE06": {"s": 0.006, "p": 0.074}, "isotropic_a_MHz": {"HSE06": 13.0, "DD-PBE0": 13.0, "r²SCAN": 15.5, "PBEsol": 11.8}, "core's_part_of_a_in_HSE06_MHz": -5.39, "axial_b_MHz": {"HSE06": 6.77, "DD-PBE0": 6.79, "r²SCAN": 6.42, "PBEsol": 5.02}, "principal_values_in_HSE06_MHz": [26.6, 7.48, 5.01], "axis_of_b_in_HSE06": "-0.58 0.80 0.10", "quadrupole_coupling_eQVzz/h_MHz": {"HSE06": 4.66, "DD-PBE0": 4.66, "r²SCAN": 4.45, "PBEsol": 4.18}, "η_in_HSE06": 0.92}, {"nucleus": "¹⁴N", "count": 1, "place_Å": "-1.85 -0.45 -0.44", "from_the_nearest_atom_with_the_most_spin_Å": 3.27, "neighbours": "2 Si at 1.68 to 1.70 Å and 1 Au at 1.95 Å", "spin_on_each_atom": {"HSE06": 0.068, "DD-PBE0": 0.067, "r²SCAN": 0.084, "PBEsol": 0.111}, "spin_in_its_sphere_in_HSE06": {"s": 0.003, "p": 0.047}, "isotropic_a_MHz": {"HSE06": 5.27, "DD-PBE0": 5.03, "r²SCAN": 7.52, "PBEsol": 5.4}, "core's_part_of_a_in_HSE06_MHz": -3.55, "axial_b_MHz": {"HSE06": 5.11, "DD-PBE0": 5.09, "r²SCAN": 5.81, "PBEsol": 6.01}, "principal_values_in_HSE06_MHz": [15.5, 1.48, -1.18], "axis_of_b_in_HSE06": "-0.38 -0.05 0.92", "quadrupole_coupling_eQVzz/h_MHz": {"HSE06": 3.09, "DD-PBE0": 3.09, "r²SCAN": 2.87, "PBEsol": 2.51}, "η_in_HSE06": 0.82}, {"nucleus": "²⁹Si", "count": 1, "place_Å": "2.62 -0.86 -1.65", "from_the_nearest_atom_with_the_most_spin_Å": 1.69, "neighbours": "4 N at 1.69 to 1.74 Å", "spin_on_each_atom": {"HSE06": 0.005, "DD-PBE0": 0.006, "r²SCAN": 0.004, "PBEsol": 0.005}, "spin_in_its_sphere_in_HSE06": {"s": -0.001, "p": -0.001, "d": 0.006}, "isotropic_a_MHz": {"HSE06": 12.8, "DD-PBE0": 12.8, "r²SCAN": 13.9, "PBEsol": 9.41}, "axial_b_MHz": {"HSE06": -1.55, "DD-PBE0": -1.57, "r²SCAN": -1.24, "PBEsol": -1.04}, "principal_values_in_HSE06_MHz": [14.4, 14.2, 9.66], "axis_of_b_in_HSE06": "0.81 -0.21 0.55"}, {"nucleus": "²⁹Si", "count": 1, "place_Å": "0.13 0.31 -3.13", "from_the_nearest_atom_with_the_most_spin_Å": 1.69, "neighbours": "4 N at 1.69 to 1.74 Å", "spin_on_each_atom": {"HSE06": 0.01, "DD-PBE0": 0.01, "r²SCAN": 0.009, "PBEsol": 0.012}, "spin_in_its_sphere_in_HSE06": {"s": -0.001, "d": 0.008}, "isotropic_a_MHz": {"HSE06": 11.6, "DD-PBE0": 11.6, "r²SCAN": 11.2, "PBEsol": 5.35}, "axial_b_MHz": {"HSE06": -1.56, "DD-PBE0": -1.56, "r²SCAN": -1.44, "PBEsol": -1.33}, "principal_values_in_HSE06_MHz": [13.4, 12.9, 8.47], "axis_of_b_in_HSE06": "0.90 -0.37 0.24"}, {"nucleus": "¹⁴N", "count": 1, "place_Å": "3.42 -0.38 -3.12", "from_the_nearest_atom_with_the_most_spin_Å": 2.67, "neighbours": "3 Si at 1.73 to 1.74 Å", "spin_on_each_atom": {"HSE06": 0.029, "DD-PBE0": 0.029, "r²SCAN": 0.031, "PBEsol": 0.029}, "spin_in_its_sphere_in_HSE06": {"s": 0.002, "p": 0.021}, "isotropic_a_MHz": {"HSE06": 3.7, "DD-PBE0": 3.73, "r²SCAN": 3.98, "PBEsol": 2.38}, "core's_part_of_a_in_HSE06_MHz": -1.58, "axial_b_MHz": {"HSE06": 1.73, "DD-PBE0": 1.72, "r²SCAN": 1.76, "PBEsol": 1.55}, "principal_values_in_HSE06_MHz": [7.17, 1.99, 1.93], "axis_of_b_in_HSE06": "0.86 -0.35 -0.37", "quadrupole_coupling_eQVzz/h_MHz": {"HSE06": -2.21, "DD-PBE0": -2.22, "r²SCAN": -2.12, "PBEsol": -2.0}, "η_in_HSE06": 0.21}, {"nucleus": "¹⁴N", "count": 1, "place_Å": "-0.07 -2.56 -0.17", "from_the_nearest_atom_with_the_most_spin_Å": 3.15, "neighbours": "3 Si at 1.78 to 1.81 Å", "spin_on_each_atom": {"HSE06": 0.022, "DD-PBE0": 0.022, "r²SCAN": 0.024, "PBEsol": 0.026}, "spin_in_its_sphere_in_HSE06": {"s": 0.002, "p": 0.015}, "isotropic_a_MHz": {"HSE06": 3.87, "DD-PBE0": 3.84, "r²SCAN": 4.83, "PBEsol": 4.09}, "core's_part_of_a_in_HSE06_MHz": -1.15, "axial_b_MHz": {"HSE06": 1.3, "DD-PBE0": 1.29, "r²SCAN": 1.35, "PBEsol": 1.37}, "principal_values_in_HSE06_MHz": [6.47, 2.58, 2.55], "axis_of_b_in_HSE06": "0.31 0.95 -0.02", "quadrupole_coupling_eQVzz/h_MHz": {"HSE06": -1.17, "DD-PBE0": -1.18, "r²SCAN": -1.14, "PBEsol": -1.11}, "η_in_HSE06": 0.66}], "agreement_between_methods": {"about": "Each is against HSE06. The overlap is 1 − Σ|s − s′|/Σ(|s| + |s′|) over all atoms, and is 1 where their spins are the same. The counts and the mean are over the shells above that have a principal value of 5 MHz or more in HSE06, and the mean is of the changes' sizes, in the principal value whose axis lies nearest to that of HSE06's largest. DD-PBE0 has nearly HSE06's share of exact exchange in this host, so their agreement is little test.", "DD-PBE0": {"overlap_of_the_atoms'_spins": 1.0, "shells_with_the_same_sign_of_a": "8 of 8", "same_strongest_shell": true, "mean_change_in_the_largest_principal_value_percent": 1}, "r²SCAN": {"overlap_of_the_atoms'_spins": 0.95, "shells_with_the_same_sign_of_a": "8 of 8", "same_strongest_shell": true, "mean_change_in_the_largest_principal_value_percent": 10}, "PBEsol": {"overlap_of_the_atoms'_spins": 0.88, "shells_with_the_same_sign_of_a": "8 of 8", "same_strongest_shell": true, "mean_change_in_the_largest_principal_value_percent": 26}}, "host_crystal": {"space_group": "P6_3/m", "primitive_cell_Å": ["0.0000 0.0000 -2.9061", "3.8027 -6.5865 0.0000", "-7.6055 0.0000 0.0000"], "supercell_matrix": [[0, 2, 1], [0, 1, -1], [-4, -1, 0]], "nearest_image_Å": 13.2}, "run_times": ["a rough start in PBEsol or PBEsol+U, an HSE06 relaxation, and the couplings in HSE06 and then in the three other methods, in VASP (168 atoms): 3,998 s on 16 vCPUs (AMD EPYC).", "a rough start in PBEsol or PBEsol+U and an HSE06 relaxation of the other state, in VASP (168 atoms): 1,918 s on 16 vCPUs (Intel Xeon)."]}